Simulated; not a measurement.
{"formula": "Eu2Pd2In", "space_group": "C2/c", "property": "magnetic ordering temperature, exchange couplings and magnons", "method": {"name": "r²SCAN+U (U = 5.4 eV on Eu) linear response, with a classical Monte Carlo", "program": "The DFT code and UppASD 6.0.2"}, "notes": ["These values belong to the calculated collinear order, which may well not be the real one, and another order would have others.", "The spins are turned slightly, with all the electrons free to relax, and the energy is mapped on E = −Σ J e·e over pairs of unit vectors, so a positive J favours parallel spins.", "The model leaves out anisotropy, which can hold a collinear order against a small gain.", "The Curie–Weiss temperature is much rougher than an ordering temperature, and can have the wrong sign where couplings compete.", "A coupling's neighbours are the number of such pairs that an atom of its first site has, on average.", "The remaining notes are on the crystal's structure and ground state.", "r²SCAN puts Eu's filled 4f levels too high, which narrows the gap of a compound of divalent Eu or closes it, and its volume can be 5% too small.", "r²SCAN can choose the wrong magnetic order in a metal."], "caution": "Some of these results are doubtful; see the notes after them.", "structure": {"cell": {"a": 10.294, "b": 5.865, "c": 8.267, "beta": 104.8}, "sites": [["Eu", "8f", 0.1475, 0.1462, 0.1475], ["Pd", "8f", 0.1352, 0.363, 0.5024], ["In", "4e", 0, 0.65, 0.25]], "relaxed_in": "r²SCAN", "starting_structure": "a calculated one from the Materials Project"}, "values": {"curie_temperature_K": null, "mean_field_temperature_K": null, "curie_weiss_temperature_K": 32, "model_keeps_the_order": false, "magnon_bandwidth_meV": null, "mean_spins_with_what_they_induce_μB": {"Eu": 7.15}, "chief_couplings": [{"pair": "Eu–Eu", "distance_Å": 3.76, "neighbours": 2, "J_meV": 1.42}, {"pair": "Eu–Eu", "distance_Å": 3.78, "neighbours": 1, "J_meV": 1.89}, {"pair": "Eu–Eu", "distance_Å": 3.81, "neighbours": 1, "J_meV": 2.43}, {"pair": "Eu–Eu", "distance_Å": 3.84, "neighbours": 1, "J_meV": 2.24}, {"pair": "Eu–Eu", "distance_Å": 4.48, "neighbours": 2, "J_meV": -0.92}, {"pair": "Eu–Eu", "distance_Å": 5.86, "neighbours": 4, "J_meV": 0.36}, {"pair": "Eu–Eu", "distance_Å": 5.86, "neighbours": 2, "J_meV": -0.11}, {"pair": "Eu–Eu", "distance_Å": 5.89, "neighbours": 1, "J_meV": 0.62}]}, "ground_state": {"method": "r²SCAN", "program": "dft", "energy_above_hull_meV_per_atom": 0, "magnetic_order": "ferromagnetic"}, "notes_on_the_results": {"notes": ["Europium's couplings are weak, so they can be sensitive to the PAW data, to the U, and to the orbitals on which that acts, which here are orthogonalised pseudo-atomic ones.", "In this calculation it is a metal.", "All of one atom's couplings add up to: Eu +8.28 meV. The model fades them out between 12 and 24 Å, and each sum is of the faded ones, though the chief couplings are given whole.", "Cooled in UppASD, the model ends in a spiral with a period of about 26 Å, 0.64 meV per spin below this order. That gain is 13.3% of the cooled state's energy. In that state the Eu–Eu pairs at 3.81 Å that are parallel in this order have a mean cosine of +0.62, and the Eu–Eu pairs at 4.48 Å that are parallel in this order have a mean cosine of +0.62.", "In a classical Monte Carlo (UppASD) the cooled state orders at 25 K, against 36 K in mean field. Since that state isn't the collinear order that was calculated, neither of its temperatures is given as a value. Couplings from small turns may not hold so far from the calculated order, so they suggest only that turning some spins would lower it.", "The response is on a k-mesh of 405 points, with a smearing of 0.1 eV.", "A metal's distant couplings converge slowly. In our test on 142 metals of up to 16 atoms, by the force theorem, a k-mesh 1.5 times as fine, with the couplings faded out by 36 Å, changed the mean-field temperature by a median 1%. It changed those stiffnesses and magnon speeds that we would give as values by a median 3%, and one in ten by over 14%, and it reversed the order's stability against small turns in 9 of the metals.", "The remaining notes are on the crystal's structure and ground state.", "Learned potentials relaxed some other structures of this formula and put them higher, and DFT didn't calculate them, so one may still be lower."]}, "run_times": {"this_property": ["r²SCAN+U single point (10 atoms, 72 k-points, spin-polarised, light settings): 24 s on 4 vCPUs (AMD EPYC).", "r²SCAN+U single point with exchange couplings (10 atoms, 405 k-points, spin-polarised): 44 min on 16 vCPUs (Intel Xeon).", "UppASD, classical Heisenberg Monte Carlo temperature scan with the model's ground state (4 spins and 1,912 couplings per cell, supercells of some thousands of spins): 15 min on 2 vCPUs (AMD EPYC).", "Together these used 12 vCPU-hours."]}}